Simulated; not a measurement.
{"formula": "C7H8ClNO6", "space_group": "P-1", "property": "relaxed structure and formation energy", "method": {"name": "r²SCAN+rVV10", "program": "dft", "known_error": "On molecular and organic crystals with hydrogen in our tests, none with a Hubbard U, it put 14 formation energies 0.1 eV per atom below their measured enthalpies, and made volumes 5% too small, on average. Its competing phases and elements may have used any of our builds. Put on one zero, their energies agreed within 0.13 meV per atom in nine of ten, but about one magnetic run in fifty ended in another state."}, "notes": ["The hull is built from a list of measured and predicted phases of these elements, in the same method. Most of those were relaxed by a learned potential and then loosely by DFT, which in a few left the potential's cell as it was.", "The formation energy leaves out zero-point energy, which matters with so much hydrogen, and in our tests those of compounds rich in N–H bonds lay 0.06 to 0.19 eV per atom below their measured enthalpies.", "The cohesive energy is relative to free atoms, and not to free molecules.", "An organic compound can lie far above the hull and still keep, since its bonds change only over high barriers.", "The groups are judged by their atoms' distances, and leave out bonds to metals.", "A label such as C1 counts that element's sites, in the structure's order.", "The formation energy is relative to graphite, H₂ molecules, O₂ molecules, N₂ molecules and Cl₂ molecules.", "Our list of phases has no other structure of this formula, so none was compared.", "In a crystal of molecules, the gap in r²SCAN+rVV10 was typically 35 to 45% narrower than by G₀W₀ in our tests."], "structure": {"cell": {"a": 4.982, "b": 9.153, "c": 9.921, "alpha": 103.17, "beta": 96.81, "gamma": 97.81}, "sites": [["C", "2i", 0.0128, 0.1264, 0.2839], ["C", "2i", 0.1278, 0.1939, 0.4233], ["C", "2i", 0.141, 0.1625, 0.1757], ["C", "2i", 0.2457, 0.9852, 0.7539], ["C", "2i", 0.3721, 0.296, 0.4537], ["C", "2i", 0.3842, 0.2646, 0.2088], ["C", "2i", 0.5032, 0.3321, 0.3463], ["H", "2i", 0.027, 0.166, 0.507], ["H", "2i", 0.053, 0.1107, 0.0674], ["H", "2i", 0.2899, 0.6375, 0.8726], ["H", "2i", 0.3048, 0.5891, 0.6307], ["H", "2i", 0.4037, 0.3643, 0.0436], ["H", "2i", 0.463, 0.3469, 0.5618], ["H", "2i", 0.5222, 0.0881, 0.6765], ["H", "2i", 0.4811, 0.7976, 0.9828], ["O", "2i", 0.0146, 0.336, 0.9442], ["O", "2i", 0.023, 0.4647, 0.7613], ["O", "2i", 0.1632, 0.7963, 0.29], ["O", "2i", 0.3467, 0.0167, 0.6448], ["O", "2i", 0.3552, 0.04, 0.8756], ["O", "2i", 0.398, 0.6138, 0.1661], ["N", "2i", 0.5161, 0.3003, 0.0935], ["Cl", "2i", 0.1301, 0.6512, 0.187]], "relaxed_in": "r²SCAN+rVV10", "before_relaxation": {"source": "a measured one from the Crystallography Open Database", "space_group": "P-1", "cell": {"a": 5.089, "b": 9.334, "c": 10.116, "alpha": 103.9, "beta": 95.15, "gamma": 98.78}, "sites": [["C", "2i", 0.0086, 0.1226, 0.2807], ["C", "2i", 0.124, 0.1874, 0.4171], ["C", "2i", 0.1341, 0.1623, 0.1741], ["C", "2i", 0.2445, 0.9876, 0.7555], ["C", "2i", 0.3628, 0.289, 0.4453], ["C", "2i", 0.3707, 0.2632, 0.2053], ["C", "2i", 0.49, 0.3282, 0.3398], ["H", "2i", 0.0404, 0.1622, 0.4885], ["H", "2i", 0.0581, 0.1208, 0.0832], ["H", "2i", 0.3355, 0.6453, 0.8764], ["H", "2i", 0.349, 0.6039, 0.6413], ["H", "2i", 0.4041, 0.3582, 0.0537], ["H", "2i", 0.4392, 0.3317, 0.536], ["H", "2i", 0.4829, 0.083, 0.6737], ["H", "2i", 0.4901, 0.7806, 0.9711], ["O", "2i", 0.0053, 0.3264, 0.9363], ["O", "2i", 0.038, 0.4647, 0.7699], ["O", "2i", 0.1686, 0.7885, 0.2943], ["O", "2i", 0.3437, 0.0213, 0.6477], ["O", "2i", 0.3535, 0.0407, 0.8734], ["O", "2i", 0.3799, 0.6086, 0.1609], ["N", "2i", 0.5, 0.3028, 0.0917], ["Cl", "2i", 0.1249, 0.6505, 0.1869]]}}, "values": {"formation_energy_eV_per_atom": -0.324, "energy_above_hull_meV_per_atom": 500, "cohesive_energy_eV_per_atom": 4.49, "band_gap_eV": 3.83, "gap_is_direct": false, "least_direct_gap_eV": 3.85, "density_g_per_cm3": 1.83, "volume_Å3_per_atom": 9.37, "magnetic_order": "none", "covalent_groups_of_non_metals_per_formula_unit": {"C7H8NO2": 1, "ClO4": 1}, "dimensions_of_bonding": 0, "is_polar": false, "nearest_neighbours_Å": {"H–O": 0.99, "H–N": 1.03, "C–H": 1.08, "C–O": 1.22, "C–C": 1.38, "O–Cl": 1.45}, "neighbours": {"C1": "3 C (1 at 1.39, 1 at 1.40 and 1 at 1.48 Å)", "C2, C3, C5 and C7": "1 H at 1.08 Å and 2 C at 1.38 to 1.40 Å (C–C–C 119 to 121°)", "C4": "2 O at 1.22 and 1.32 Å (124° apart) and 1 C at 1.48 Å", "C6": "2 C at 1.38 and 1.39 Å and 1 N at 1.46 Å", "H1, H2, H4 and H6": "1 C at 1.08 Å", "H3 and H8": "1 N at 1.03 to 1.04 Å, facing 1 O at 1.81 to 1.94 Å (N–H···O 153 to 154°)", "H5": "1 N at 1.03 Å, facing 1 O at 2.02 Å (N–H···O 135°)", "H7": "1 O at 0.99 Å, facing 1 O at 1.72 Å (O–H···O 173°)", "O1, O2, O3 and O6": "1 Cl at 1.45 to 1.46 Å", "O4": "1 H at 0.99 Å and 1 C at 1.32 Å", "O5": "1 C at 1.22 Å", "N": "3 H (2 at 1.03 and 1 at 1.04 Å) and 1 C at 1.46 Å", "Cl": "4 O (3 at 1.45 and 1 at 1.46 Å)"}, "lowest_mixture_of_other_formulas": [{"formula": "CO2", "space_group": "Pa-3", "share_of_atoms": 0.261, "formation_energy_eV_per_atom": -1.384, "structure_is_from": "the Materials Project"}, {"formula": "H2O", "space_group": "R-3", "share_of_atoms": 0.261, "formation_energy_eV_per_atom": -1.067, "structure_is_from": "the Materials Project"}, {"formula": "NH4Cl", "space_group": "P-43m", "share_of_atoms": 0.261, "formation_energy_eV_per_atom": -0.706, "structure_is_from": "the Materials Project"}, {"formula": "C", "share_of_atoms": 0.217}], "energy_above_that_mixture_meV_per_atom": 500}, "measured": ["Measured at 223 K: a = 5.089 Å, b = 9.334 Å, c = 10.116 Å, α = 103.90°, β = 95.15° and γ = 98.78° (Bendjeddou et al., Acta Crystallographica E, 2003; COD 2201961). The relaxed volume is 5.7% smaller. In the measured cell, the relaxed fractional coordinates put every atom but H within 0.11 Å of its measured place, and every H within 0.28 Å. A measured place of H is often rough, above all where it was found with X-rays, which hardly see H and put it too near the atom that it is bonded to.", "Measured: volume 9.93 Å³/atom (223 K, diffraction)."], "notes_on_the_results": {"notes": ["DFT reaches this structure both by itself and after a learned potential has taken the relaxation's first steps. No distortion of lower symmetry was looked for, except any that an order of spins or orbitals brings, so the crystal may be unstable against one.", "Its volume ends 6% smaller than in the measured structure from which it began. The calculation leaves out thermal and zero-point expansion.", "The strongest bonds, judged by their lengths, form separate C₇H₈O₂N and ClO₄ groups, and the shortest contact between those is H–O at 1.72 Å. Between atoms other than H it is O–O at 2.70 Å.", "No moments survive from a start with parallel spins.", "The band gap is indirect, from the zone-boundary point k = (0.5, 0, 0) to the zone-boundary point k = (0.5, 0, −0.5). The least direct gap lies at the zone-boundary point k = (0.5, 0, 0). Here k is in the reciprocal axes of the conventional cell."]}, "run_times": {"relaxation_and_ground_state": ["The learned potential PET-MAD, first guess at the structure, which DFT may not use (46 atoms): 30 s on 4 vCPUs (AMD EPYC).", "r²SCAN+rVV10 single point, 2 runs (46 atoms, 24 k-points, spin-polarised): 12 s each on 16 vCPUs.", "r²SCAN+rVV10 relaxation, 5 runs (46 atoms): from 9 s (24 k-points, 2 steps) to 25 s (24 k-points, 14 steps) on 16 vCPUs (AMD EPYC), summing to 80 s.", "r²SCAN+rVV10 single point with band energies, 3 runs (46 atoms, 24 k-points): from 12 s (bands at 45 k-points) to 32 s (bands at 101 k-points) on 16 vCPUs, summing to 57 s.", "Together these used 45 vCPU-minutes."]}}